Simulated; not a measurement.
{"series": "Capture at the levels of C_N–Si_Al in wurtzite AlN", "what_changes": "the charge", "about": "These values are gathered from the members' own records, and the series may have further members that aren't given here. A pair of members is compared in the methods that have both. The methods disagree on it if two put it in opposite orders, each by more than any stated margin, and it's otherwise too close to tell if one is within that margin. Signs are counted likewise. A percentage is null where the mean size is within the margin. Agreement between methods doesn't show that they're right.", "quantities": [{"quantity": "the level above the valence band, in eV", "methods_and_checks": ["DFT, in supercells of 120 to 224 sites, with the screened hybrid HSE06, r²SCAN with 1/ε∞ of exact exchange (DD-r²SCAN), the middle-range hybrid HISS and plain r²SCAN. Each has its own band edges and its own curves, along the line between the two charges' minima. A small v is a vacancy. HSE06's levels passed their lab check, missing 55 measured ones, mostly in Si, Ge and GaN, by 0.13 eV on average (10% of the gap), while HISS's and r²SCAN's failed it. HSE06's differences within a host missed by 0.14 eV, nearly their own mean size, its only three in oxides were about 0.4 eV too shallow, and no gate oxide or silicon nitride was checked."], "members": [{"member": "(+2/+1)", "note": "Its own record has further notes. It's outside the gap in r²SCAN.", "HSE06": 0.06, "DD-r²SCAN": 0.54, "HISS": 0.47, "r²SCAN": -0.38}, {"member": "(+1/0)", "HSE06": 0.93, "DD-r²SCAN": 1.48, "HISS": 1.4, "r²SCAN": 0.49}], "agreement": {"margin": 0.03, "all methods": {"on_each_pair's_order": {"disagree": 0}}, "DD-r²SCAN against HSE06": {"on_each_member's_sign": {"disagree": 0}, "on_each_pair's_order": {"disagree": 0}, "mean_difference": 0.515, "mean_absolute_difference_as_percent_of_the_mean_size": 104.0, "mean_absolute_difference_in_changes_between_members_as_percent_of_their_mean_size": 8.0}, "HISS against HSE06": {"on_each_member's_sign": {"disagree": 0}, "on_each_pair's_order": {"disagree": 0}, "mean_difference": 0.44, "mean_absolute_difference_as_percent_of_the_mean_size": 88.9, "mean_absolute_difference_in_changes_between_members_as_percent_of_their_mean_size": 6.9}, "r²SCAN against HSE06": {"on_each_pair's_order": {"disagree": 0}, "mean_difference": -0.44, "mean_absolute_difference_as_percent_of_the_mean_size": 88.9, "mean_absolute_difference_in_changes_between_members_as_percent_of_their_mean_size": 0.0}}}, {"quantity": "the mean of the two charges' relaxation energies, in eV", "methods_and_checks": ["DFT, in supercells of 120 to 224 sites, with the screened hybrid HSE06, r²SCAN with 1/ε∞ of exact exchange (DD-r²SCAN), the middle-range hybrid HISS and plain r²SCAN. Each has its own band edges and its own curves, along the line between the two charges' minima. A small v is a vacancy. These missed their lab check: 20 in HSE06, mostly in GaN, were too large by 0.17 eV on average (53% of their mean), as an offset and not a factor, though changes within a host were good to 28%."], "members": [{"member": "(+2/+1)", "note": "Its own record has further notes. r²SCAN's rests on an extended curve.", "HSE06": 0.74, "DD-r²SCAN": 0.84, "HISS": 0.92, "r²SCAN": 0.61}, {"member": "(+1/0)", "note": "r²SCAN's rests on an extended curve.", "HSE06": 0.8, "DD-r²SCAN": 0.87, "HISS": 0.92, "r²SCAN": 0.72}], "agreement": {"margin": 0.03, "all methods": {"on_each_member's_sign": {"disagree": 0}, "on_each_pair's_order": {"agree": 0, "disagree": 0}}, "DD-r²SCAN against HSE06": {"on_each_member's_sign": {"disagree": 0}, "on_each_pair's_order": {"agree": 0, "disagree": 0}, "mean_difference": 0.085, "mean_absolute_difference_as_percent_of_the_mean_size": 11.0, "mean_absolute_difference_in_changes_between_members_as_percent_of_their_mean_size": 50.0}, "HISS against HSE06": {"on_each_member's_sign": {"disagree": 0}, "on_each_pair's_order": {"agree": 0, "disagree": 0}, "mean_absolute_difference_as_percent_of_the_mean_size": 19.5, "mean_absolute_difference_in_changes_between_members_as_percent_of_their_mean_size": 100.0}, "r²SCAN against HSE06": {"on_each_member's_sign": {"disagree": 0}, "on_each_pair's_order": {"disagree": 0}, "mean_difference": -0.105, "mean_absolute_difference_as_percent_of_the_mean_size": 13.6, "mean_absolute_difference_in_changes_between_members_as_percent_of_their_mean_size": 83.3}}}, {"quantity": "the classical barrier to capturing a hole, in eV, where the level is in the gap and the curves give one under 2.5", "methods_and_checks": ["DFT, in supercells of 120 to 224 sites, with the screened hybrid HSE06, r²SCAN with 1/ε∞ of exact exchange (DD-r²SCAN), the middle-range hybrid HISS and plain r²SCAN. Each has its own band edges and its own curves, along the line between the two charges' minima. A small v is a vacancy. These missed their lab check: half of 16 in HSE06 were 0.12 to 2.3 eV where the measured activation energy is under 0.09, so a high one doesn't show that the real capture is slow."], "members": [{"member": "(+2/+1)", "note": "Its own record has further notes.", "DD-r²SCAN": 0.02, "HISS": 0.05}, {"member": "(+1/0)", "note": "HSE06's, DD-r²SCAN's, HISS's and r²SCAN's rest on an extended curve.", "HSE06": 0.01, "HISS": 0.09, "r²SCAN": 0.01}]}]}